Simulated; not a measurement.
{"formula": "Tl2HgSnCl4", "space_group": "C2/m", "property": "band gap", "method": {"name": "HSE06, without phonons or spin–orbit coupling, but for the values that name the coupling", "program": "dft", "known_error": "In our tests on 150 semiconductors to which it gave 1 to 4 eV, HSE06 missed the measured gap by 0.3 eV on average, and was up to about 1 eV too narrow in ionic ones."}, "notes": ["The change that spin–orbit coupling makes to the gap is from HSE06 made self-consistent with it.", "If this is a halide perovskite, its gap with the coupling is far too narrow: in our tests by 0.5 eV with germanium, and in static cubic cells by 1.1 to 2.1 with tin and 1.5 with lead.", "Coordinates of k are in the reciprocal axes of the conventional cell."], "structure": {"cell": {"a": 12.806, "b": 4.343, "c": 8.909, "beta": 110.51}, "sites": [["Tl", "4i", 0.3072, 0, 0.7966], ["Hg", "2a", 0, 0, 0], ["Sn", "2d", 0, 0.5, 0.5], ["Cl", "4i", 0.1252, 0, 0.4369], ["Cl", "4i", 0.3544, 0, 0.18]], "relaxed_in": "r²SCAN+rVV10", "starting_structure": "a calculated one from the Alexandria database"}, "values": {"band_gap_eV": 2.08, "gap_type": "indirect", "valence_top_at": "Γ", "conduction_bottom_at": "zone-boundary point k = (0.5, 0.5, −0.5)", "least_direct_gap_eV": 2.53, "least_direct_gap_at": "zone-boundary point k = (0.5, 0.5, −0.5)", "band_gap_with_spin_orbit_eV": 1.94, "least_direct_gap_with_spin_orbit_eV": 2.38}, "ground_state": {"method": "r²SCAN+rVV10", "program": "dft", "energy_above_hull_meV_per_atom": 57, "band_gap_eV": 1.86, "band_gap_with_spin_orbit_eV": 1.7, "magnetic_order": "none"}, "run_times": {"this_property": ["HSE06 single point with band energies, 2 runs (8 atoms): 9 s (36 k-points, bands at 4 k-points) and 11 s (20 k-points, bands at 1 k-point) on 16 vCPUs (Intel Xeon).", "HSE06+SOC single point with band energies (8 atoms, 20 k-points, bands at 1 k-point): 1.9 min on 16 vCPUs (Intel Xeon).", "Together these used 36 vCPU-minutes."]}}